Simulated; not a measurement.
{"formula": "Li2AgGeF8", "space_group": "Cmmm", "property": "Bader charges", "method": {"name": "r²SCAN, with Bader's analysis of the density", "program": "our DFT code", "known_error": "In our tests on over 100 crystals, our DFT code's and VASP's mean charges of an element differed by 0.01 e in the median, and by about 0.3 e at most, in perchlorates, where our DFT code's match a calculation with all the electrons."}, "notes": ["A Bader charge is not an oxidation state: in a salt it's usually smaller, and in an alloy it also counts how the atoms share the space.", "Our own script averages the atoms' charges, and gives any maximum of the density on a bond between two like atoms of a non-metal or metalloid to those atoms.", "The remaining notes are on the crystal's structure and ground state.", "r²SCAN can choose the wrong magnetic order, or give one to a crystal that really has none."], "caution": "The crystal's structure or ground state is in some doubt; see the notes after the results.", "values": {"mean_charges_e": {"Li": 0.93, "Ag": 1.28, "Ge": 2.81, "F": -0.74}, "mean_basin_volumes_Å3": {"Li": 3.2, "Ag": 15.3, "Ge": 5.4, "F": 13.7}}, "structure": {"cell": {"a": 6.459, "b": 6.474, "c": 6.549}, "sites": [["Li", "4k", 0, 0, 0.2444], ["Ag", "2b", 0.5, 0, 0], ["Ge", "2c", 0.5, 0, 0.5], ["F", "4g", 0.1877, 0, 0], ["F", "4h", 0.2235, 0, 0.5], ["F", "8n", 0, 0.3049, 0.3009]], "relaxed_in": "r²SCAN", "starting_structure": "a calculated one from the Alexandria database"}, "ground_state": {"method": "r²SCAN", "program": "our DFT code", "energy_above_hull_meV_per_atom": 44, "magnetic_order": "antiferromagnetic"}, "notes_on_the_results": {"notes": ["The remaining notes are on the crystal's structure and ground state.", "Without a U, the gap in r²SCAN of a compound with moments on an open d shell can be several times too narrow."]}, "run_times": {"this_property": ["Our DFT code, r²SCAN single point with Bader charges (24 atoms, 128 k-points, spin-polarised): 70 s on 16 vCPUs (Intel Xeon)."]}}